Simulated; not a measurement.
{"formula": "InAsS4", "space_group": "I-4", "property": "point defect", "of": {"defect": "N on S's site"}, "method": {"name": "r²SCAN+rVV10 supercell at one k-point, searched from several starting structures in PBEsol, corrected for its size, and set against HSE06's band edges", "program": "VASP 6.6.1, with our DFT code for the band edges and the permittivity, and pydefect 0.10.1 for the correction", "known_error": "Twenty-four acceptors' levels were 0.26 eV from measured ones on average, and mostly too deep; formation energies were 0.5 eV off for Schottky and Frenkel pairs, nearly all in halides, and a like calculation of neutral oxygen vacancies was 0.8 eV off."}, "notes": ["Charges from +3 to −1 were calculated, in a supercell of 48 atoms whose images lie 11.4 Å apart. There, at one mean-value k-point, away from Γ, VASP relaxed 15 defect structures with PBEsol, and then, with r²SCAN+rVV10, the best at each charge that the defect held. A relaxation stops, often at its first step in the second functional, once it is predicted to gain under 4 meV more in the first or 8 meV in the second, and that gain is counted. One that runs out of steps may have up to 50 meV left. The size correction (after Kumagai and Oba) uses a static permittivity of 8.3 to 10.5 by axis.", "Only the nearest neighbours are listed, so longer bonds may be left out.", "The remaining notes are on the crystal's structure and ground state.", "The gap in r²SCAN+rVV10 is typically 20 to 30% too narrow, by our tests."], "caution": "Some of these results are doubtful; see the notes after them.", "values": {"stable_charges": null, "transition_levels": null, "formation_energy_with_fermi_level_at_valence_band_top_eV": null, "formation_energy_with_fermi_level_in_mid_gap_eV": null}, "structure": {"cell": {"a": 5.703, "c": 9.33}, "sites": [["In", "2a", 0, 0, 0], ["As", "2c", 0, 0.5, 0.25], ["S", "8g", 0.2063, 0.2518, 0.3744]], "relaxed_in": "r²SCAN+rVV10", "starting_structure": "a calculated one from the Alexandria database"}, "ground_state": {"method": "r²SCAN+rVV10", "program": "our DFT code", "energy_above_hull_meV_per_atom": 84, "magnetic_order": "none"}, "notes_on_the_results": {"notes": ["The band edges are HSE06's, by our DFT code, 2.9 eV apart. Aligned by the mean electrostatic potential, HSE06's valence-band top lies 0.43 eV below r²SCAN+rVV10's, and its conduction-band bottom 0.36 eV above r²SCAN+rVV10's, whose gap is 2.15 eV with the supercell's settings. Unless it is said below, a deep level stays put while those edges move, so its depth changes by that edge's shift.", "The defect's levels aren't settled, since at a charge of +3 and −1 the whole cell rearranged. Started from the same rearrangement, the perfect supercell gains nothing that matters in PBEsol, so the rearrangement is the defect's own, and reaches too far for this cell.", "The study goes on without counting those runs of the defect, so none of the numbers below is settled. That leaves no calculated state at a charge of +3, though one there may be stable. It may lie far lower, so any formation energy below may be far too high, and any charge beyond those that were calculated is a guess. As the Fermi level rises through the gap, the defect's charge goes from +1 to 0, then −1. (+1/0) isn't settled: it comes out 0.58 eV above the valence-band top and 2.35 eV below the conduction-band bottom, but would move towards the trapped hole's level by as much as that one is too deep. The crossing (+1/−1) doesn't depend on that, and lies 0.91 eV above the valence-band top. (0/−1) lies 1.24 eV above the valence-band top and 1.70 eV below the conduction-band bottom: its hole traps itself on a single N (one with 1 As and 1 In neighbours). That comes from the closed shell's own orbital, counted from the band edge, which avoids the self-interaction that spreads such a carrier. This level moves with that edge, so HSE06's shift is no part of its depth.", "At a charge of −1, it has 1 As at 1.72 Å and 1 In at 2.08 Å, where S had 1 As at 2.18 Å and 1 In at 2.49 Å, and lies 0.3 Å off the site. At a charge of +1, it has 1 S at 1.54 Å, 1 In at 2.23 Å and 1 As at 2.36 Å, where S had 1 As at 2.18 Å and 1 In at 2.49 Å, and lies 0.7 Å off the site, and one S atom has moved 2.1 Å towards the defect's site. At a charge of 0 the defect has the trapped hole. 66% of its orbital is on one N, with 18% on one S nearby. The N's bond to As, of 1.72 Å, lengthens by 0.05 Å, and its bond to In, of 2.08 Å, lengthens by 0.04 Å. The N moves 0.19 Å relative to those neighbours.", "Formation energy, not settled: 3.46 eV with the Fermi level in mid-gap (3.11 eV at the valence-band top and 1.99 eV at the conduction-band bottom), under the conditions of growth that favour the defect most, with chemical potentials, counted from the elements at 0 K, of −1.03 eV for N and 0.00 eV for S, in equilibrium with N₂ gas at 1000 K and 1 bar and elemental S. These energies put the crystal 84 meV per atom above its competing phases of other formulas, so it is taken as level with them, which narrows the chemical potentials' range or fixes them.", "At a charge of 0 the defect can capture an electron from the conduction-band bottom, which frees 1.70 eV. Its luminescence isn't settled, since its levels aren't, so these numbers are only for information. The atoms then move, by 3.4 amu^½ Å in mass-weighted distance, and give 0.62 eV to phonons, so the emission peaks at 1.08 eV. Of that relaxation, 0.12 eV is the correction for the cell's size, mostly for the ions' polarisation beyond it. The motion and its forces are only those within the cell. By the forces that set off that motion, the phonons' mean energy is 36 meV, and so the Huang–Rhys factor is 17. That makes the band 0.35 eV wide at half its height in the cold, and 0.45 eV at 300 K. The two states' parabolas cross 0.47 eV up, which is the classical barrier to capture without light. Any error in HSE06's gap passes into these energies.", "At a charge of +3 and −1 at least one starting structure didn't settle, or rearranged the whole cell, and is left out.", "These further numbers aren't settled. A state at a charge of +2 isn't counted, since this method can't put a further, loosely held hole on the same footing as the trapped first one. States at a charge of +3 and −1 aren't counted, since the whole cell rearranged. If they are counted, then by r²SCAN+rVV10's own states, at +3, +2, +1, 0 and −1, without the trapped one, (+2/+1) lies 0.54 eV above the valence-band top, the uncounted state at a charge of +3 misses being stable by 0.07 eV and the uncounted state at a charge of −1 misses being stable by 0.45 eV."]}, "run_times": {"this_property": ["Our DFT code, r²SCAN single point, 2 runs (6 atoms): 6 s (4×4×4 k-mesh) and 8 s (245 k-points) on 4 vCPUs.", "Our DFT code, r²SCAN single point with band energies, 2 runs (6 atoms, 4×4×4 k-mesh): 6 s (bands at 18 k-points) and 12 s (bands at 81 k-points) on 4 vCPUs (Intel Xeon 6975P-C).", "Our DFT code, HSE06 single point with band energies (6 atoms, 4×4×4 k-mesh, bands at 2 k-points): 19 s on 16 vCPUs (AMD EPYC).", "Our DFT code, r²SCAN single point with band energies (6 atoms, 5×5×5 k-mesh, bands at 4 k-points): 7 s on 4 vCPUs (AMD EPYC).", "Our DFT code, r²SCAN DFPT Γ-point phonons, permittivity and Born charges with their ground state (6 atoms, 5×5×5 k-mesh, further k-points of its own for the field's response): 26 s on 4 vCPUs (Intel Xeon 6975P-C).", "pydefect, finite-size charge corrections, 24 runs: 2 to 3 s each on 4 vCPUs (AMD EPYC), summing to 64 s.", "Its runs, timed or not, include those on the perfect crystal, and any on an element, but not those behind its hull of competing phases."]}}